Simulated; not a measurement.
{"formula": "MnSnGeO6", "space_group": "P4_2nm", "property": "lattice thermal conductivity", "of": {"temperature_K": 300}, "method": {"name": "the phonons' Boltzmann equation with three-phonon, four-phonon and isotope scattering but none by spins, and wave-like tunnelling between branches, on forces from r²SCAN+U", "program": "The DFT code, phono3py 4.13 and FourPhonon 1.3, with our own scripts for the force constants", "known_error": "In our test of r²SCAN near 300 K on 44 crystals that are bonded in three dimensions, it lay typically 13% above single crystals' measured values and 50% above polycrystals', and one in ten was off by a factor of 2. None of those was a metal or a magnet, or held hydrogen."}, "notes": ["Sn and Ge are ordered here on sites with like surroundings, over which a real sample may mix them at random. The conductivity is the ordered model's. Scattering by disorder is left out, so the disordered alloy's may be several times lower, above all where it mixes unlike masses.", "The conductivity is a mean over directions, for the perfect lattice as it is at 0 K, whether or not that survives to this temperature.", "The force constants were fitted to the forces in 78 randomly displaced supercells, with Born charges found by perturbation theory with PBEsol+U, on the crystal as relaxed in that, with a U of 3.9 eV on Mn.", "The forces are those of the ferromagnetic state that was calculated, at 0 K. Heat that the spins carry is left out, and so is their scattering of phonons. That scattering would lower the lattice's part, above all where the spins are disordered. In our test at 300 K, MnF₂, MnO and MnTe, and NiO and Fe₂O₃ with a U, came out at 0.7 to 1.4 times their measured conductivities, but Cr₂O₃ at 3.4 times.", "The strongest bonds set the cubic forces' share, which says little of a loosely held atom.", "The carriers' medians are weighted by the heat that each mode carries, and that of the free path needn't be the product of the other two. These medians follow whichever modes still carry the heat, so more scattering can raise them.", "Branches are counted from the lowest at each wavevector.", "The phonons' mesh has 405 wavevectors, and a listed mode's share of the heat is that of all its equivalent wavevectors together. The modes nearest Γ also stand for the longer waves that the mesh misses, so their shares, and those of the lowest frequencies, depend on the mesh.", "Tunnelling between branches is in the conductivity, and is left out of the shares of the heat and of the medians.", "The heat capacity and the diffusivity too are the vibrations' alone.", "Wavevectors q are in the reciprocal axes of the conventional cell.", "The values leave out spin–orbit coupling.", "The remaining notes are on the crystal's structure and ground state.", "In our tests on oxides, the gap in r²SCAN with a U missed measured ones by 0.5 eV on average, and was about as often too wide as too narrow.", "r²SCAN+U can choose the wrong magnetic order, or give one to a crystal that really has none."], "structure": {"cell": {"a": 4.526, "c": 8.97}, "sites": [["Mn", "2a", 0, 0, 0], ["Sn", "2a", 0, 0, 0.3329], ["Ge", "2a", 0, 0, 0.6657], ["O", "4c", 0.1815, 0.1815, 0.8316], ["O", "4c", 0.2003, 0.2003, 0.5096], ["O", "4c", 0.2014, 0.2014, 0.1571]], "relaxed_in": "r²SCAN+U (U = 1.7 eV on Mn)", "starting_structure": "a calculated one from the Alexandria database"}, "values": {"conductivity_W_per_m_K": 23, "conductivity_by_axis_W_per_m_K": {"a": 21, "b": 21, "c": 26}, "isotopically_pure_conductivity_W_per_m_K": 24, "conductivity_in_100_nm_grains_W_per_m_K": 12, "frequency_below_which_heat_is_carried_in_100_nm_grains_cm-1": {"50%": 129, "90%": 275}, "percent_of_heat_by_the_lowest_three_branches_in_100_nm_grains": 53, "lattice_thermal_diffusivity_mm2_per_s": 8.0, "isochoric_heat_capacity_MJ_per_m3_K": 2.88, "heat_carriers": {"median_free_path_nm": 89, "median_speed_km_per_s": 4.1, "median_lifetime_ps": 18, "percent_of_heat_capacity_that_carries_half_the_heat": 0.89}, "frequency_below_which_heat_is_carried_cm-1": {"50%": 90, "90%": 218}, "percent_of_heat_by_frequency_cm-1": {"0 to 50": 17, "50 to 100": 39, "100 to 150": 22, "150 to 200": 10, "200 to 250": 4, "250 to 300": 3, "over 300": 4}, "percent_of_heat_by_branch": {"1": 29, "2": 18, "3": 23, "4": 4, "5": 8, "6": 3, "7 to 54": 15}, "modes_that_carry_the_most_heat": [{"branch": 3, "at": "q = (1/9, 0, 1/5)", "equivalent_wavevectors": 8, "frequency_cm-1": 88, "speed_km_per_s": 7.8, "lifetime_ps": 31, "percent_of_heat": 5.9}, {"branch": 3, "at": "q = (0, 0, 1/5)", "equivalent_wavevectors": 2, "frequency_cm-1": 67, "speed_km_per_s": 8.8, "lifetime_ps": 90, "percent_of_heat": 5.8}, {"branch": 1, "at": "q = (1/9, 0, 0)", "equivalent_wavevectors": 4, "frequency_cm-1": 37, "speed_km_per_s": 4.4, "lifetime_ps": 110, "percent_of_heat": 4.0}, {"branch": 3, "at": "q = (1/9, 0, 0)", "equivalent_wavevectors": 4, "frequency_cm-1": 57, "speed_km_per_s": 6.8, "lifetime_ps": 38, "percent_of_heat": 3.3}, {"branch": 1, "at": "q = (1/9, 0, 1/5)", "equivalent_wavevectors": 8, "frequency_cm-1": 47, "speed_km_per_s": 4.2, "lifetime_ps": 56, "percent_of_heat": 3.0}, {"branch": 1, "at": "q = (1/9, 1/9, 1/5)", "equivalent_wavevectors": 8, "frequency_cm-1": 48, "speed_km_per_s": 3.7, "lifetime_ps": 62, "percent_of_heat": 2.5}, {"branch": 2, "at": "q = (1/9, 0, 1/5)", "equivalent_wavevectors": 8, "frequency_cm-1": 59, "speed_km_per_s": 5.2, "lifetime_ps": 26, "percent_of_heat": 2.2}, {"branch": 5, "at": "q = (1/9, 0, 2/5)", "equivalent_wavevectors": 8, "frequency_cm-1": 142, "speed_km_per_s": 7.4, "lifetime_ps": 16, "percent_of_heat": 2.1}], "heat_capacity_weighted_anharmonic_linewidth_percent_of_frequency": 0.88, "cubic_forces_at_classical_thermal_displacements_percent_of_harmonic": 13, "four_phonon_percent_of_heat_carrying_phonons_scattering": 3, "tunnelling_percent_of_conductivity": 2}, "ground_state": {"method": "r²SCAN+U", "program": "dft", "energy_above_hull_meV_per_atom": 42, "magnetic_order": "ferromagnetic"}, "notes_on_the_results": {"notes": ["The conductivity would be 3% higher without four-phonon scattering, and unchanged in the relaxation-time approximation.", "Our own correction for the longest sound waves, which phono3py's mesh samples poorly, gives 15% of the conductivity.", "The grains' walls are taken to scatter every phonon. The conductivity in grains includes 0.39 W/(m K) of tunnelling, which was calculated again with the walls' scattering added to the modes' widths.", "By the fitted force constants, the lowest optical mode at Γ is 122 cm⁻¹, moving the atoms mostly perpendicular to c, with 75% of its kinetic energy on Sn and 17% on Ge; and the lowest mode of the waves that double the cell, at Z, is 75 cm⁻¹, moving the atoms mostly perpendicular to c, with 45% of its kinetic energy on Sn, 21% on O, 21% on Ge and 13% on Mn. A mode can be low because its atoms are heavy, so these shares needn't show which atom is held most loosely.", "A separate calculation of its harmonic spectrum, by frozen waves, found no imaginary mode at its own wavevectors."]}, "run_times": {"this_property": ["Drawing of randomly displaced supercells: 3 s on 4 vCPUs (AMD EPYC).", "r²SCAN+U single point, 82 runs (spin-polarised): from 16 s (54 atoms, 12 k-points) to 2.1 min (90 atoms, 3×3×3 k-mesh) on 16 vCPUs, summing to 45 min.", "PBEsol+U single point, 3 runs (18 atoms, spin-polarised): from 16 s (75 k-points) to 34 s (256 k-points) on 4 vCPUs (AMD EPYC), summing to 77 s.", "PBEsol+U relaxation (18 atoms, 100 k-points, spin-polarised, 6 steps): 17 s on 16 vCPUs (AMD EPYC).", "PBEsol+U single point with band energies (18 atoms, 192 k-points, bands at 73 k-points, spin-polarised): 18 s on 16 vCPUs (AMD EPYC).", "PBEsol+U single point with band energies (18 atoms, 192 k-points, bands at 6 k-points, spin-polarised): 33 s on 4 vCPUs (AMD EPYC).", "PBEsol+U DFPT permittivity and Born charges with their ground state (18 atoms, 128 k-points, further k-points of its own for the field's response, spin-polarised): 80 s on 16 vCPUs (AMD EPYC).", "phono3py and FourPhonon, phonon Boltzmann transport with three-phonon scattering and randomly sampled four-phonon processes, after a fit of force constants to given forces (18 atoms, 405 three-phonon q-points): 3.2 min on 16 vCPUs (AMD EPYC).", "Together these used 13 vCPU-hours."]}}